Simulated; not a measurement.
{"formula": "HgAlTe2", "space_group": "I4/mcm", "property": "relaxed structure and formation energy", "method": {"name": "r²SCAN+rVV10", "program": "our DFT code"}, "notes": ["A learned potential took the relaxation's first steps, and DFT finished it. No distortion of lower symmetry was looked for, except any that an order of spins or orbitals brings, so the crystal may be unstable against one.", "The values with spin–orbit coupling rest on a further run, with no atom moved. All the others leave it out. In our tests on six compounds, our DFT code and VASP differed by 0.01 eV per atom on average in the coupling's effect on the formation energy.", "The hull is built from a list of measured and predicted phases of these elements, in the same method. Most of those were relaxed by a learned potential and then loosely by DFT, which in a few left the potential's cell as it was.", "The states at the Fermi level are averaged over about 0.1 eV.", "The formation energy is relative to solid Hg, fcc Al and trigonal Te.", "Our list of phases has no other structure of this formula, so none was compared."], "structure": {"cell": {"a": 8.535, "c": 6.53}, "sites": [["Hg", "4c", 0, 0, 0], ["Al", "4b", 0, 0.5, 0.25], ["Te", "8h", 0.1711, 0.6711, 0]], "relaxed_in": "r²SCAN+rVV10", "before_relaxation": {"source": "a calculated one from the Alexandria database", "space_group": "I4/mcm", "cell": {"a": 8.691, "c": 6.634}, "sites": [["Hg", "4c", 0, 0, 0], ["Al", "4b", 0, 0.5, 0.25], ["Te", "8h", 0.169, 0.669, 0]]}}, "values": {"formation_energy_eV_per_atom": -0.308, "energy_above_hull_meV_per_atom": 90, "cohesive_energy_eV_per_atom": 2.68, "band_gap_eV": 0.0, "states_at_fermi_level_per_eV_per_atom": 0.27, "unenhanced_sommerfeld_coefficient_mJ_per_K2_per_mol_of_atoms": 0.63, "density_g_per_cm3": 6.74, "volume_Å3_per_atom": 29.73, "magnetic_order": "none", "formation_energy_with_spin_orbit_eV_per_atom": -0.295, "band_gap_with_spin_orbit_eV": 0.0, "states_at_fermi_level_with_spin_orbit_per_eV_per_atom": 0.23, "dimensions_of_bonding": 3, "is_polar": false, "nearest_neighbours_Å": {"Al–Te": 2.63, "Hg–Te": 3.16}, "neighbours": {"Hg": "4 Te at 3.16 Å and 2 Hg at 3.27 Å", "Al": "4 Te at 2.63 Å [AlTe₄ tetrahedron, angles 103 to 113°]", "Te": "2 Al at 2.63 Å (77° apart) and 2 Hg at 3.16 Å"}, "shortest_distances_of_other_pairs_Å": {"Al–Al": 3.27}, "lowest_mixture_of_other_formulas": [{"formula": "HgAl2Te4", "space_group": "I-4", "share_of_atoms": 0.875, "formation_energy_eV_per_atom": -0.455, "structure_is_from": "the Materials Project"}, {"formula": "Hg", "share_of_atoms": 0.125}], "energy_above_that_mixture_meV_per_atom": 90}, "notes_on_the_results": {"notes": ["Through its 4 Te, Hg shares corners with 4 Hg (Hg–Te–Hg 145°) and 8 Al. Through its 4 Te, Al shares edges with 2 Al, and corners with 8 Hg.", "No lower state came from starting with parallel or opposed spins.", "It has no gap, as the valence and conduction bands overlap, by at least 0.24 eV.", "With spin–orbit coupling it has no gap, as the valence and conduction bands overlap by at least 0.23 eV. Without it there is none, as they overlap by at least 0.24 eV. The two overlaps come from different k-points, so a change in them needn't all be the coupling's."], "on_the_method": {"known_error": "On compounds with a large volume per atom in our tests, it missed measured formation enthalpies by 0.06 eV per atom and volumes by 1.7% on average. Its competing phases and elements may have used any of our builds. Put on one zero, their energies agreed within 0.13 meV per atom in nine of ten, but about one magnetic run in fifty ended in another state."}}, "run_times": {"relaxation_and_ground_state": ["The learned potential PET-MAD, first guess at the structure, which DFT may not use (8 atoms): 13 s on 4 vCPUs (AMD EPYC).", "Our DFT code, r²SCAN+rVV10 single point, 7 runs (8 atoms): from 11 s (160 k-points, light settings) to 21 s (160 k-points, spin-polarised, light settings) on 4 vCPUs (Intel Xeon), summing to 1.8 min.", "Our DFT code, r²SCAN+rVV10 single point, 4 runs (16 atoms, spin-polarised, light settings): from 8 s (80 k-points) to 28 s (108 k-points) on 16 vCPUs (Intel Xeon), summing to 59 s.", "Our DFT code, r²SCAN+rVV10 relaxation, 2 runs (8 atoms): 9 s (192 k-points, 7 steps) and 13 s (360 k-points, 5 steps) on 16 vCPUs (Intel Xeon).", "Our DFT code, r²SCAN+rVV10 single point with band energies, 2 runs (8 atoms, 192 k-points): 12 s (bands at 94 k-points) and 16 s (bands at 349 k-points) on 16 vCPUs (Intel Xeon).", "Our DFT code, r²SCAN+rVV10 single point with band energies, 2 runs (8 atoms, 192 k-points): 14 s (bands at 17 k-points) and 21 s (bands at 41 k-points) on 4 vCPUs (Intel Xeon).", "Our DFT code, r²SCAN+rVV10 single point with density of states (8 atoms, 5×5×5 k-mesh, 10×10×10 k-mesh for the density of states): 28 s on 16 vCPUs (Intel Xeon).", "Our DFT code, r²SCAN+rVV10+SOC single point with density of states (8 atoms, 5×5×5 k-mesh, 10×10×10 k-mesh for the density of states): 66 s on 16 vCPUs (Intel Xeon).", "Our DFT code, r²SCAN+rVV10+SOC single point with band energies (8 atoms, 5×5×5 k-mesh, bands at 10 k-points): 10 s on 16 vCPUs (Intel Xeon).", "Together these used 67 vCPU-minutes."]}}